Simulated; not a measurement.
{"formula": "InAl3Sb4", "space_group": "P-43m", "property": "point defect", "of": {"defect": "interstitial Sb"}, "method": {"name": "r²SCAN+rVV10 supercell at one k-point, searched from several starting structures in PBEsol, corrected for its size, and set against HSE06's band edges", "program": "VASP 6.6.1, with our DFT code for the band edges and the permittivity, and pydefect 0.10.1 for the correction", "known_error": "This sort of defect wasn't checked systematically, but donors' levels deeper than 0.1 eV were 0.4 eV from measured ones on average, and anion vacancies' 0.6 eV; formation energies were 0.5 eV off for Schottky and Frenkel pairs, nearly all in halides, and a like calculation of neutral oxygen vacancies was 0.8 eV off."}, "notes": ["Charges from +3 to −3 were calculated, in a supercell of 48 atoms whose images lie 10.8 Å apart. There, at one mean-value k-point, away from Γ, VASP relaxed 26 defect structures with PBEsol, and then, with r²SCAN+rVV10, the best at each charge that the defect held. A relaxation stops, often at its first step in the second functional, once it is predicted to gain under 4 meV more in the first or 8 meV in the second, and that gain is counted. One that runs out of steps may have up to 50 meV left. The size correction (after Kumagai and Oba) uses a static permittivity of 12.5.", "The remaining notes are on the crystal's structure and ground state.", "Without spin–orbit coupling, a narrow gap in r²SCAN+rVV10 of a compound of Sb, Te, Hg or Tl can be too wide as well as too narrow.", "With spin–orbit coupling a gap in r²SCAN+rVV10 is usually too narrow, so it needn't be nearer the real one than the gap without."], "caution": "Some of these results are doubtful; see the notes after them.", "values": {"host_band_gap_eV": 1.51, "stable_charges": [1, 0, -1], "transition_levels": [{"charges": "+1/0", "above_valence_band_eV": 0.78, "below_conduction_band_eV": 0.72}, {"charges": "0/-1", "above_valence_band_eV": 0.9, "below_conduction_band_eV": 0.6}], "formation_energy_with_fermi_level_at_valence_band_top_eV": {"+3": 2.4, "+2": 2.6, "+1": 2.38, "0": 3.16, "-1": 4.07, "-2": 6.49}, "formation_energy_with_fermi_level_in_mid_gap_eV": 3.13, "growth_for_these_energies": {"favours_the_defect": "most", "chemical_potentials_from_elements_at_0_K_eV": {"Sb": 0.0}, "in_equilibrium_with": ["the phases into which the crystal would decompose, in its place", "elemental Sb"]}, "opposite_growth": {"chemical_potentials_from_elements_at_0_K_eV": {"Sb": -0.41}, "in_equilibrium_with": ["the phases into which the crystal would decompose, in its place", "elemental In", "solid AlSb from the Materials Project"], "adds_to_formation_energy_eV": 0.41}, "unpaired_electrons": {"+1": 0, "0": 1, "-1": 0}, "capture_of_a_carrier": {"charge_before": 0, "captures": "hole", "zero_phonon_line_eV": 0.78, "relaxation_energy_eV": 0.55, "mean_phonon_energy_meV": null, "huang_rhys_factor": null, "classical_barrier_to_nonradiative_capture_eV": null, "emission_peak_if_radiative_eV": null, "emission_width_at_300_K_eV": null}}, "structure": {"cell": {"a": 6.245}, "sites": [["In", "1a", 0, 0, 0], ["Al", "3c", 0, 0.5, 0.5], ["Sb", "4e", 0.2582, 0.2582, 0.2582]], "relaxed_in": "r²SCAN+rVV10", "starting_structure": "an ordered model of a disordered alloy, made by putting other elements into a structure from the Materials Project or the Crystallography Open Database and relaxing it with the learned potential PET-OMat"}, "ground_state": {"method": "r²SCAN+rVV10", "program": "our DFT code", "energy_above_hull_meV_per_atom": 6, "magnetic_order": "none"}, "notes_on_the_results": {"notes": ["Aligned by the mean electrostatic potential, HSE06's valence-band top lies 0.18 eV below r²SCAN+rVV10's, and its conduction-band bottom 0.16 eV above r²SCAN+rVV10's, whose gap is 1.17 eV with the supercell's settings. These values leave out spin–orbit coupling, which narrows the ground state's gap by 0.21 eV. Unless it is said below, a deep level stays put while those edges move, so its depth changes by that edge's shift.", "At a charge of −1, it has 2 Al at 2.55 to 2.69 Å, 1 Sb at 2.86 Å and 1 In at 3.05 Å, and one Sb atom has moved 1.5 Å away from it. At a charge of 0, with one unpaired electron and 57% of the atoms' spin on two Sb, it has 2 Al at 2.59 to 2.77 Å, 1 Sb at 2.80 Å and 1 In at 3.04 Å, and one Sb atom has moved 1.5 Å away from it. At a charge of +1, it has 1 Al at 2.55 Å and 2 Sb at 2.79 Å, and one Al atom has moved 1.1 Å away from it.", "At a charge of +3 it or the atoms near it can rearrange, but the best such structure that was found misses being stable by 0.02 eV where it comes nearest: it has 3 Al at 2.93 Å, 1 In at 2.98 Å and 6 Sb at 3.13 to 3.19 Å.", "These energies put the crystal 6 meV per atom above its competing phases of other formulas, which is within the functional's error, so it is taken as level with them, which narrows the chemical potentials' range or fixes them.", "At a charge of 0 the defect can capture a hole from the valence-band top, which frees 0.78 eV. The atoms then rearrange, by 46.2 amu^½ Å in mass-weighted distance, and give 0.55 eV to phonons, so the emission peaks at 0.24 eV. An atom moves by 1.5 Å or more, so that distance is too long if a like site lies nearer. By the forces that set off that motion, the phonons' mean energy is 9 meV, and so the Huang–Rhys factor is 60. That makes the band 0.17 eV wide at half its height in the cold, and 0.40 eV at 300 K. The two states' parabolas cross 0.03 eV up, which is the classical barrier to capture without light. Any error in HSE06's gap passes into these energies. One pair of parabolas doesn't describe so long a move, so the phonons' energy, the Huang–Rhys factor and the barrier can't be trusted. By these energies so much of what the capture frees goes to phonons that it would hardly give light, so its peak and width are only for information. In our tests in GaN, this method's emission peaks were 0.15 to 0.9 eV too low.", "With the Fermi level at the valence-band top, the formation energy is 8.79 eV at a charge of −3. By these runs that charge is never stable, and in a larger cell the defect may not keep it.", "At a charge of −2, where it isn't stable, the last carriers may be the band's own, which only so small a cell holds near the defect. The size correction reaches 1.7 eV, so the energy at a charge of +3 is less sure. The charge 0 is stable by only 0.06 eV, which is within this method's error, so it may not be stable at all. Each charge's spin was chosen in PBEsol, at a k-point that splits degenerate levels, so a higher one may be the true one. Only its likeliest places were calculated, so a lower one may have been missed. Only the nearest neighbours are listed, so longer bonds may be left out."]}, "run_times": {"this_property": ["Our DFT code, r²SCAN single point, 2 runs (8 atoms): 6 s (54 k-points) and 9 s (256 k-points) on 4 vCPUs (AMD EPYC).", "Our DFT code, r²SCAN single point with band energies, 3 runs (8 atoms): from 7 s (54 k-points, bands at 19 k-points) to 7 s (5×5×5 k-mesh, bands at 4 k-points) on 4 vCPUs (AMD EPYC), summing to 21 s.", "Our DFT code, HSE06 single point (8 atoms, 54 k-points): 21 s on 16 vCPUs (AMD EPYC).", "Our DFT code, r²SCAN DFPT Γ-point phonons, permittivity and Born charges with their ground state (8 atoms, 5×5×5 k-mesh, 7×7×7 k-mesh for the density and further k-points of its own for the field's response): 38 s on 16 vCPUs (AMD EPYC).", "pydefect, finite-size charge corrections, 32 runs: 2 to 3 s each on 4 vCPUs (AMD EPYC), summing to 68 s.", "Its runs, timed or not, include those on the perfect crystal, and any on an element, but not those behind its hull of competing phases."]}}